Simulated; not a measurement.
{"formula": "Bi2Te2Se", "space_group": "R-3m", "property": "point defect", "of": {"defect": "F on Se's site"}, "method": {"name": "DD-RSH-CAM supercell at one k-point, with the atoms held where r²SCAN+rVV10 left them after a search in PBEsol, and corrected for its size", "program": "VASP 6.6.1, with our DFT code for the band gap and the permittivities, and pydefect 0.10.1 for the correction", "known_error": "Seventeen donors' levels were 0.19 eV from measured ones on average, but the six deeper than 0.1 eV were 0.4 off and the worst 1.7."}, "notes": ["Charges from +1 to −1 were calculated, in a supercell of 50 atoms whose images lie 11.4 Å apart. There, at one mean-value k-point, away from Γ, VASP relaxed eight defect structures with PBEsol, and then, with r²SCAN+rVV10, the best at each charge that the defect held. A relaxation stops, often at its first step in the second functional, once it is predicted to gain under 4 meV more in the first or 8 meV in the second, and that gain is counted. One that runs out of steps may have up to 50 meV left. The size correction (after Kumagai and Oba) uses a static permittivity of 18 to 83 by axis.", "A DX centre isn't ruled out, since the search has missed that deep state of charge −1 in other such donors. Only the nearest neighbours are listed, so longer bonds may be left out.", "A shallow level's depth isn't the hybrid's own, since the model takes its mass and permittivity from the study in r²SCAN.", "The remaining notes are on the crystal's structure and ground state.", "The ground state's two gaps alone don't show whether spin–orbit coupling has inverted the bands.", "Without spin–orbit coupling, the gap in r²SCAN+rVV10 of a compound of Pb, Bi or Po can be far wider than the real one, as it is in PbTe and Bi₂Te₃.", "With spin–orbit coupling a gap in r²SCAN+rVV10 is usually too narrow, unless the bands are inverted, so it needn't be nearer the real one than the gap without."], "caution": "Some of these results are doubtful; see the notes after them.", "structure": {"cell": {"a": 4.303, "c": 30.935}, "sites": [["Bi", "6c", 0, 0, 0.3931], ["Te", "6c", 0, 0, 0.2168], ["Se", "3a", 0, 0, 0]], "relaxed_in": "r²SCAN+rVV10", "starting_structure": "a calculated one from the Materials Project"}, "values": {"host_band_gap_eV": 0.58, "stable_charges": [1, 0], "transition_levels": [{"charges": "+1/0", "above_valence_band_eV": 0.58, "below_conduction_band_eV": 0.0, "kind": "shallow donor"}]}, "ground_state": {"method": "r²SCAN+rVV10", "program": "our DFT code", "energy_above_hull_meV_per_atom": 0, "magnetic_order": "none"}, "notes_on_the_results": {"notes": ["VASP then ran DD-RSH-CAM on two of the defect's structures and on the perfect cell, with the atoms held. Those are the states that were stable in r²SCAN or might become so, and the hybrid hasn't tested any other charge. The valence-band top is the perfect cell's highest level, moved by r²SCAN's step from its k-point to the true top, and the gap of 0.6 eV is DD-RSH-CAM's by our DFT code. These values leave out spin–orbit coupling, which narrows the ground state's gap by 0.31 eV. DD-RSH-CAM's share of exact exchange falls from 100% at short range to 5% at long range, which is the inverse of the crystal's electronic permittivity, and is half way between at 0.4 Å.", "As the Fermi level rises through the gap, the defect's charge goes from +1 to 0. (+1/0) is shallow: no deeper state of its electron was found, and a hydrogen-like model with a calculated band mass of 0.14 free-electron masses binds it by under 0.01 eV. No negative state was found to be stable in the gap.", "Counting from the valence-band top, the study from r²SCAN+rVV10's energies, in HSE06's gap of 0.7 eV, has (+1/0) shallow, under 0.01 eV from the conduction-band bottom by a hydrogen-like model.", "At a charge of +1, it has 6 Bi at 2.88 to 3.17 Å, where Se had 6 Bi at 3.10 Å.", "In DD-RSH-CAM some of the charge is in a band at a charge of 0, so that state is left out.", "These further numbers aren't settled. A state at a charge of 0 isn't counted, since some of the charge is in a band. If it is counted, then by DD-RSH-CAM's own states, at +1 and 0, (+1/0) lies 0.29 eV inside the conduction band. The energy of so spread an electron depends on the cell. At its one k-point, the perfect crystal's lowest empty level lies 0.50 eV above the conduction-band bottom, and the electron gains up to 0.08 eV by exchange with itself."]}, "run_times": {"this_property": ["Our DFT code, r²SCAN DFPT permittivity and Born charges with their ground state (5 atoms, 338 k-points, further k-points of its own for the field's response): 45 s on 16 vCPUs (AMD EPYC).", "Our DFT code, RPA@r²SCAN dielectric matrix at one q-point with its ground state (5 atoms, 4 k-points, 690 empty bands, 150 eV screening cutoff): 8 s on 16 vCPUs (AMD EPYC).", "Our DFT code, DD-RSH-CAM single point (5 atoms, 100 k-points): 11 min on 16 vCPUs (AMD EPYC).", "Our DFT code, DD-RSH-CAM's screened stand-in single point with band energies (5 atoms, 100 k-points, bands at 3 k-points): 10 min on 16 vCPUs (AMD EPYC).", "Our DFT code, r²SCAN single point, 2 runs (5 atoms): 3 s (64 k-points) and 4 s (338 k-points) on 4 vCPUs (AMD EPYC).", "Our DFT code, r²SCAN single point with band energies, 3 runs (5 atoms): from 6 s (147 k-points, bands at 3 k-points) to 7 s (147 k-points, bands at 88 k-points) on 4 vCPUs (AMD EPYC), summing to 19 s.", "Our DFT code, HSE06 single point with band energies (5 atoms, 100 k-points, bands at 4 k-points): 6.5 min on 16 vCPUs (AMD EPYC).", "Our DFT code, r²SCAN DFPT Γ-point phonons, permittivity and Born charges with their ground state (5 atoms, 338 k-points, further k-points of its own for the field's response): 79 s on 16 vCPUs (AMD EPYC).", "pydefect, finite-size charge corrections, 8 runs: 2 to 3 s each on 4 vCPUs, summing to 19 s.", "Its runs, timed or not, include those on the perfect crystal, and the semilocal search for the defect's structures."]}}